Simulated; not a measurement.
{"formula": "CuCrP2S6", "space_group": "P2_1/c", "property": "altermagnetism and spin splitting", "method": {"name": "r²SCAN+rVV10", "program": "dft", "known_error": "Its classing of a given order agreed with a second analysis for all 137 antiferromagnets in our tests, so it is as sure as the calculated order and structure."}, "notes": ["These values belong to the calculated collinear order, which may well not be the real one, and another order would have others.", "The remaining notes are on the crystal's structure and ground state.", "A measured crystal that otherwise matches it is reported with a distortion to a lower symmetry, which the calculated one lacks.", "Without a U, the gap in r²SCAN+rVV10 of a compound with moments on an open d shell can be several times too narrow.", "r²SCAN+rVV10 can choose the wrong magnetic order, or give one to a crystal that really has none."], "caution": "The crystal's structure or ground state is in some doubt; see the notes after the results.", "structure": {"cell": {"a": 5.935, "b": 10.295, "c": 13.448, "beta": 106.64}, "sites": [["Cu", "4e", 0.1789, 0.2481, 0.1393], ["Cr", "4e", 0.2514, 0.5851, 0.7492], ["P", "4e", 0.2057, 0.5858, 0.1677], ["P", "4e", 0.3115, 0.5786, 0.3359], ["S", "4e", 0.0034, 0.5604, 0.3777], ["S", "4e", 0.0225, 0.5711, 0.8745], ["S", "4e", 0.0228, 0.7477, 0.6298], ["S", "4e", 0.4667, 0.7419, 0.8802], ["S", "4e", 0.4856, 0.5807, 0.6267], ["S", "4e", 0.4903, 0.0719, 0.3695]], "relaxed_in": "r²SCAN+rVV10", "starting_structure": "a measured one from the Crystallography Open Database"}, "values": {"is_altermagnet": false, "largest_spin_moment_within_a_sphere_μB": 2.76, "best_other_order_less_best_altermagnet_meV_per_magnetic_atom": -7.6}, "ground_state": {"method": "r²SCAN+rVV10", "program": "dft", "energy_above_hull_meV_per_atom": 0, "magnetic_order": "antiferromagnetic", "kind_of_order_is_decided_in_this_method": false}, "notes_on_the_results": {"notes": ["In the calculated order, spins are parallel out to 5.95 Å, and opposed in all of the Cr–Cr pairs at 6.74 Å and in all at 6.77 Å. The real crystal's pattern can be another.", "It isn't an altermagnet, since an inversion takes one spin's atoms to the other's, which makes the two spins' bands the same at every k-point. Of the orders that were searched, the best altermagnet lies 7.6 meV per Cr higher. That compares the best order of each sort on the structure and k-points of the search's rougher runs, and so leaves out what each gains by relaxing.", "The remaining notes are on the crystal's structure and ground state.", "The crystal's relaxation began in space group Pc with 40 atoms in the primitive cell, and ended within 0.03 Å of the higher symmetry of space group P2_1/c.", "The magnetic order is undecided, since the lowest states are too close to rank with confidence.", "The gap depends on the order: in r²SCAN+rVV10 and on the same k-points, another state, with a net moment of 3.0 μB per formula unit, has a gap that is 0.08 eV narrower."]}}